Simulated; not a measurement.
{"formula": "CaRh2Sn", "space_group": "Fm-3m", "property": "shifts of the vibrations at Γ with pressure", "method": {"name": "harmonic modes at Γ, from force constants by perturbation theory in r²SCAN, in cells with 2% less and more volume, with the shape and atoms relaxed", "program": "The DFT code, with our own scripts for the modes and their slopes", "known_error": "In our only test on a metal, Sb, the slope was nearly twice the measured one, while in 14 insulators without moments, half of 62 measured slopes, all under 10 cm⁻¹ per GPa, were met within 0.4."}, "notes": ["A Grüneisen parameter is −d ln ν/d ln V, and a slope is that times the frequency over the bulk modulus, both at zero pressure and 0 K.", "In our tests, two codes' Grüneisen parameters differed by up to 0.15 for lines above 170 cm⁻¹, and mostly by up to 0.4 for those from 90 to 150, and none under 90 was compared. For a line near 90 cm⁻¹ that pressure softens fast, they were −5.9 and −4.4.", "In our tests on 20 non-magnetic metals in r²SCAN, 1.5 times the k-points along each axis changed the highest line's Grüneisen parameter by 3% or less in 18, and by 10 and 14% in the other two.", "The k-points can move a metal's low modes far: in our tests a denser mesh raised one by half in one metal, and made a large imaginary one real in another.", "The values leave out spin–orbit coupling."], "caution": "Some of these results are doubtful; see the notes after them.", "values": {"highest_mode_slope_cm-1_per_GPa": 3.0, "highest_mode_gruneisen_parameter": 1.5, "least_gruneisen_parameter_of_modes_from_50_cm-1": 1.5, "modes": [{"frequency_cm-1": 142, "symmetry": "T2g", "allowed_in": "Raman", "gruneisen_parameter": 2.6, "slope_cm-1_per_GPa": 2.9, "kinetic_energy_and_motion": "Rh 100%"}, {"frequency_cm-1": 151, "symmetry": "T1u", "allowed_in": "infrared", "gruneisen_parameter": 2.5, "slope_cm-1_per_GPa": 2.9, "kinetic_energy_and_motion": "Sn 64%, Rh 35%"}, {"frequency_cm-1": 257, "symmetry": "T1u", "allowed_in": "infrared", "gruneisen_parameter": 1.5, "slope_cm-1_per_GPa": 3.0, "kinetic_energy_and_motion": "Ca 89%"}], "bulk_modulus_GPa": 130}, "structure": {"cell": {"a": 6.537}, "sites": [["Ca", "4a", 0, 0, 0], ["Rh", "8c", 0.25, 0.25, 0.25], ["Sn", "4b", 0.5, 0.5, 0.5]], "relaxed_in": "r²SCAN", "starting_structure": "a calculated one from the Open Quantum Materials Database"}, "ground_state": {"method": "r²SCAN", "program": "dft", "energy_above_hull_meV_per_atom": 30, "magnetic_order": "none"}, "notes_on_the_results": {"notes": ["If it's really a metal, free electrons largely hide the infrared lines.", "A separate calculation of its harmonic spectrum, by frozen waves, found no imaginary mode at its own wavevectors.", "The remaining notes are on the crystal's structure and ground state.", "Another structure of this formula, one built by analogy with a form of CaRh₂Si, in space group P6_3/mmc, lies 22 meV per atom below the crystal."]}, "run_times": {"this_property": ["r²SCAN relaxation in a fixed cell, 3 runs (4 atoms, 15×15×15 k-mesh, 1 step): 13 to 16 s each on 4 vCPUs (Intel Xeon), summing to 44 s.", "r²SCAN DFPT Γ-point phonons with their ground state, 3 runs (4 atoms, 14×14×14 k-mesh): 2.2 to 2.5 min each on 16 vCPUs (Intel Xeon), summing to 7.0 min.", "Together these used 1.9 vCPU-hours."]}}